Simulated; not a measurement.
{"formula": "Cu2Au2Zn7", "space_group": "C2/m", "property": "plasma frequency and Fermi velocity", "method": {"name": "r²SCAN", "program": "The DFT code and BoltzTraP2 26.3.1", "known_error": "In our tests on 28 metals, its plasma frequencies missed the measured ones by 13% in the median and were mostly too high, most of all in the magnets Fe and FeSn, at 1.7 and 2.6 times the measured."}, "notes": ["BoltzTraP2 interpolated the bands from 2741 irreducible k-points. The sums over the Fermi surface are at 300 K, without spin–orbit coupling. The plasma frequency is Drude's, unscreened. All electrons are taken to have one mean free path λ, which isn't calculated. Correlations that make electrons heavier are left out."], "values": {"plasma_frequency_eV": 6.63, "rms_fermi_velocity_1e5_m_per_s": 11.0, "resistivity_times_mean_free_path_1e-16_ohm_m2": 13.1, "lowest_plasma_frequency_eV": 6.31, "highest_plasma_frequency_eV": 6.83, "resistivity_times_mean_free_path_along_best_axis_1e-16_ohm_m2": 12.2, "resistivity_times_mean_free_path_along_worst_axis_1e-16_ohm_m2": 14.3}, "structure": {"cell": {"a": 6.564, "b": 7.445, "c": 6.651, "beta": 101.97}, "sites": [["Cu", "4i", 0.3822, 0, 0.6344], ["Au", "4g", 0, 0.3068, 0], ["Zn", "2c", 0, 0, 0.5], ["Zn", "4i", 0.1472, 0, 0.8963], ["Zn", "8j", 0.2099, 0.309, 0.6818]], "relaxed_in": "r²SCAN", "starting_structure": "a calculated one from the Alexandria database"}, "ground_state": {"method": "r²SCAN", "program": "dft", "energy_above_hull_meV_per_atom": 13, "magnetic_order": "none"}, "notes_on_the_results": {"notes": ["The plasma frequency is 6.83 eV along b, 6.75 at 20° from c and 6.31 at 20° from the normal to the bc plane, with a root mean square of 6.63. On their own k-mesh, these sums have 0.20 states per eV and atom at the Fermi level.", "The resistivity times λ is 12.2 × 10⁻¹⁶ Ω m² along b, 12.9 at 13° from c and 14.3 at 13° from the normal to the bc plane, with a harmonic mean of 13.1."]}, "run_times": {"this_property": ["r²SCAN single point with band energies, 8 runs (11 atoms, 288 k-points): from 14 s (bands at 168 k-points) to 46 s (bands at 1,371 k-points) on 16 vCPUs (AMD EPYC), summing to 3.6 min.", "BoltzTraP2, band interpolation and Boltzmann transport, 4 runs (11 atoms, 4 bands): from 10 s (168 irreducible k-points) to 48 s (2,741 irreducible k-points) on 4 vCPUs (AMD EPYC), summing to 85 s.", "Together these used 64 vCPU-minutes."]}}